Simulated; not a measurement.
{"formula": "TlNdTe2", "space_group": "R-3m", "property": "orbital make-up of the electronic states", "method": {"name": "r²SCAN+rVV10, with Löwdin's projections of the states", "program": "our DFT code", "known_error": "In our tests on 61 crystals, our DFT code and VASP agreed within 0.05 eV on a centre and 1 point on a share nine times in ten, but another choice of orbitals often changes a share by 10 to 60% of itself, and typically moves a centre by 0.1 eV, or by 0.3 for an early metal's d and 0.7 for a metal's p."}, "notes": ["Our DFT code projects the states on free atoms' orbitals, made orthogonal by Löwdin's method, and our own script averages over energy, so counts and shares are approximate.", "A shell's centre is the mean energy of the middle 80% of its filled states, over all its element's atoms, and its marks are the means around their 10% and 90% points. Its count includes its share of the bonds, so a formally empty shell has one too.", "Energies are from the valence-band top, and states are counted down to −17 eV. A shell may have gaps between its marks, so its centre is a mean and needn't be a level. Weight in a distant band can pull a mark far out, and the centre too.", "The shares of the highest filled and the lowest empty state are means over any states that are degenerate with them. Those within 0.3 eV can differ, since a flatter band nearby can outweigh that state.", "The rest of the states lies in shells that aren't named, such as most elements' outer s, or in no orbital, as between the atoms. Most metals' empty p shells aren't projected on, so their neighbours' counts and shares take in part of that weight.", "The d shell of Nd is wide enough to take in part of the neighbours' states, so its weight in the filled states can be too high.", "These states are calculated without spin–orbit coupling, which would split Te 5p and Tl 6p.", "The remaining notes are on the crystal's structure and ground state.", "Nd is calculated as trivalent, with its 4f electrons held in the core, so their moment and levels are left out. Its PAW file is pslibrary's, regenerated with an added f projector that was set by agreement with VASP.", "Without spin–orbit coupling, a narrow gap in r²SCAN+rVV10 of a compound of Sb, Te, Hg or Tl can be too wide as well as too narrow.", "With spin–orbit coupling a gap in r²SCAN+rVV10 is usually too narrow, so it needn't be nearer the real one than the gap without.", "The ground state's values with spin–orbit coupling are our DFT code's without it, plus the changes that VASP finds in r²SCAN, since our DFT code can't add it with our PAW files that hold 4f electrons in the core."], "caution": "The crystal's structure or ground state is in some doubt; see the notes after the results.", "structure": {"cell": {"a": 4.529, "c": 24.226}, "sites": [["Tl", "3a", 0, 0, 0], ["Nd", "3b", 0, 0, 0.5], ["Te", "6c", 0, 0, 0.2412]], "relaxed_in": "r²SCAN+rVV10", "starting_structure": "a calculated one from the Materials Project"}, "values": {"filled_shells": {"Tl 6s": {"electrons_per_atom": 1.9, "centre_eV": -5.27, "lower_mark_eV": -6.3, "upper_mark_eV": -1.6}, "Tl 6p": {"electrons_per_atom": 1.0, "centre_eV": null, "lower_mark_eV": null, "upper_mark_eV": -2.0}, "Nd 5d": {"electrons_per_atom": 1.9, "centre_eV": null, "lower_mark_eV": null, "upper_mark_eV": -1.7}, "Te 5s": {"electrons_per_atom": 1.7, "centre_eV": -11.05, "lower_mark_eV": -11.7, "upper_mark_eV": -10.0}, "Te 5p": {"electrons_per_atom": 4.5, "centre_eV": -2.53, "lower_mark_eV": -4.2, "upper_mark_eV": -1.4}}, "shares_within_0.3_eV_of_the_valence_band_top_percent": {"Te 5p": 72, "Tl 6s": 22, "Nd 5d": 2, "Tl 6p": 2, "Te 5s": 1, "the rest": 1}, "shares_within_0.3_eV_of_the_conduction_band_bottom_percent": {"Nd 5d": 80, "Te 5p": 10, "Te 5s": 1, "Tl 6p": 1, "the rest": 8}, "shares_of_the_highest_filled_state_percent": {"Te 5p": 75, "Tl 6s": 24, "Te 5s": 1, "the rest": 1}, "shares_of_the_lowest_empty_state_percent": {"Nd 5d": 80, "Te 5p": 10, "Te 5s": 1, "Tl 6s": 1, "the rest": 9}}, "ground_state": {"method": "r²SCAN+rVV10", "program": "our DFT code", "energy_above_hull_meV_per_atom": 0, "magnetic_order_without_4f_moments": "none"}, "notes_on_the_results": {"notes": ["Part of Tl 6p lies far down, among the s bands, which pull its lower mark down to −11.1 eV, and can pull its centre too, which comes out at −4.43 eV, so neither is given as a value.", "Part of Nd 5d lies far down, among the s bands, which pull its lower mark down to −8.9 eV, and can pull its centre too, which comes out at −3.01 eV, so neither is given as a value.", "The remaining notes are on the crystal's structure and ground state.", "The ground state's band edges weren't searched for again with spin–orbit coupling, so its gap with that may be too wide."]}, "run_times": {"this_property": ["Our DFT code, r²SCAN+rVV10 single point with density of states (4 atoms, 8×8×8 k-mesh, 14×14×14 k-mesh for the density of states): 11 s on 16 vCPUs (AMD EPYC)."]}}